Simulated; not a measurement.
{"formula": "AgMnTeO6", "space_group": "P-31c", "property": "magnetic ordering temperature, exchange couplings and magnons", "method": {"name": "r²SCAN linear response, with a classical Monte Carlo", "program": "The DFT code and UppASD 6.0.2"}, "notes": ["The spins are turned slightly, with all the electrons free to relax, and the energy is mapped on E = −Σ J e·e over pairs of unit vectors, so a positive J favours parallel spins.", "The Curie–Weiss temperature is much rougher than an ordering temperature, and can have the wrong sign where couplings compete.", "A coupling's neighbours are the number of such pairs that an atom of its first site has, on average.", "The values leave out spin–orbit coupling.", "The remaining notes are on the crystal's structure and ground state.", "Without a U, r²SCAN can turn an insulating oxide or halide with moments into a metal.", "r²SCAN can give a metal moments that are too large, or that the real one lacks, and can choose the wrong order."], "caution": "Some of these results are doubtful; see the notes after them.", "structure": {"cell": {"a": 5.056, "c": 9.537}, "sites": [["Ag", "2b", 0, 0, 0], ["Mn", "2c", "1/3", "2/3", 0.25], ["Te", "2d", "2/3", "1/3", 0.25], ["O", "12i", 0.0061, 0.3739, 0.14]], "relaxed_in": "r²SCAN", "starting_structure": "a calculated one from the Alexandria database"}, "values": {"curie_temperature_K": 160, "mean_field_temperature_K": 177, "curie_weiss_temperature_K": 177, "model_keeps_the_order": true, "magnon_bandwidth_meV": 55, "mean_spins_with_what_they_induce_μB": {"Mn": 2.0}, "chief_couplings": [{"pair": "Mn–Mn", "distance_Å": 5.06, "neighbours": 6, "J_meV": 2.08}, {"pair": "Mn–Mn", "distance_Å": 5.59, "neighbours": 6, "J_meV": 1.89}, {"pair": "Mn–Mn", "distance_Å": 7.54, "neighbours": 6, "J_meV": 1.71}, {"pair": "Mn–Mn", "distance_Å": 8.76, "neighbours": 6, "J_meV": 0.22}, {"pair": "Mn–Mn", "distance_Å": 9.08, "neighbours": 12, "J_meV": 0.24}, {"pair": "Mn–Mn", "distance_Å": 9.54, "neighbours": 2, "J_meV": 0.21}, {"pair": "Mn–Mn", "distance_Å": 10.79, "neighbours": 12, "J_meV": 0.16}]}, "ground_state": {"method": "r²SCAN", "program": "dft", "energy_above_hull_meV_per_atom": 6, "magnetic_order": "ferrimagnetic"}, "notes_on_the_results": {"notes": ["An oxide or a halide without a gap is often a false metal, whose couplings can be far from the real crystal's.", "In this calculation it is a metal. The moment on Ag (0.45 μB) counts as induced, and not as a spin. Induced moments are by Hirshfeld's partitioning.", "All of one atom's couplings add up to: Mn +45.8 meV. The model fades them out between 12 and 24 Å, and each sum is of the faded ones, though the chief couplings are given whole.", "In the model this order is stable against every small turn, so no spiral, canting or other order lies lower.", "The magnons are from linear spin-wave theory without anisotropy, and the stiffness D of ħω = Dq² is 447 meV Å², the geometric mean of three principal values that run from 420 to 520. That is an exchange stiffness A of 3.4 pJ/m. But the long waves depend too much on distant couplings for that to be given as a value. The higher magnons would be broadened by the electrons' spin flips.", "The response is on a k-mesh of 600 points, with a smearing of 0.1 eV.", "A metal's distant couplings converge slowly. In our test on 142 metals of up to 16 atoms, by the force theorem, a k-mesh 1.5 times as fine, with the couplings faded out by 36 Å, changed the mean-field temperature by a median 1%. It changed those stiffnesses and magnon speeds that we would give as values by a median 3%, and one in ten by over 14%, and it reversed the order's stability against small turns in 9 of the metals."]}, "run_times": {"this_property": ["r²SCAN single point (18 atoms, 75 k-points, spin-polarised, light settings): 15 s on 4 vCPUs (AMD EPYC).", "r²SCAN single point with exchange couplings (18 atoms, 600 k-points, spin-polarised): 11 min on 8 vCPUs (Intel Xeon).", "UppASD, classical Heisenberg Monte Carlo temperature scan with the model's ground state and spin waves (2 spins and 532 couplings per cell, supercells of some thousands of spins): 3.7 min on 2 vCPUs (AMD EPYC).", "Together these used 95 vCPU-minutes."]}}